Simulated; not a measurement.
{"formula": "Sr2Pt2GaAl", "space_group": "Ibam", "property": "electric field gradients and quadrupole couplings", "method": {"name": "r²SCAN", "program": "dft", "known_error": "These runs use's own PAW data, which differ from the ground state's."}, "notes": ["The gradients are for atoms at rest. Vzz is the tensor's principal value of largest size. A coupling is the size of eQVzz/h, for the isotope's tabulated quadrupole moment Q (Stone, IAEA, INDC(NDS)-0833, 2021).", "Spin–orbit coupling is left out, which can move the gradients at and beside Pt. In our tests it moved some heavy elements' by next to nothing, and Bi's in Bi₂Se₃ by over half.", "We haven't compared a gradient at Pt with measurement, so the known error doesn't cover it."], "caution": "Some of these results are doubtful; see the notes after them.", "structure": {"cell": {"a": 6.265, "b": 14.232, "c": 6.282}, "sites": [["Sr", "8j", 0.2467, 0.1723, 0], ["Pt", "8j", 0.2439, 0.4103, 0], ["Ga", "4a", 0, 0, 0.25], ["Al", "4b", 0.5, 0, 0.25]], "relaxed_in": "r²SCAN", "starting_structure": "a calculated one from the Alexandria database"}, "values": {"sites": {"Sr": {"Vzz_1e21_V_per_m2": 0.75, "asymmetry": 0.15, "isotope": "87Sr", "quadrupole_coupling_size_MHz": 5.53, "highest_NQR_line_MHz": 0.919}, "Pt": {"Vzz_1e21_V_per_m2": 6.26, "asymmetry": 0.11, "Vzz_axis": "at 57° to its shortest bond (to Al)"}, "Ga": {"Vzz_1e21_V_per_m2": 1.89, "asymmetry": 0.96, "isotope": "69Ga", "quadrupole_coupling_size_MHz": 7.82, "highest_NQR_line_MHz": 4.47}, "Al": {"Vzz_1e21_V_per_m2": 0.62, "asymmetry": 0.54, "isotope": "27Al", "quadrupole_coupling_size_MHz": 2.21, "highest_NQR_line_MHz": 0.631}}}, "ground_state": {"method": "r²SCAN", "program": "dft", "energy_above_hull_meV_per_atom": 33, "magnetic_order": "none"}, "notes_on_the_results": {"notes": ["Among the atoms of Pt, Vzz lies along 2 different directions.", "By Löwdin's projections in the DFT code, Pt's d orbitals hold 9.08 electrons, and dxy + dx²−y² − (dxz + dyz)/2 − dz² is −0.08, with z along the axis of Vzz. These counts move charge from anions to cations, so they compare only between sites with like neighbours, and to about 0.03 electron. A positive imbalance makes Vzz more positive, but uneven p orbitals, which aren't counted, often outweigh it.", "The gradient at Pt is what is left of large parts that cancel.", "At Sr, Ga and Al, a coarser mesh of k-points may change the gradient by up to a quarter, or by 0.04 × 10²¹ V/m² where it is small.", "Where the asymmetry is near 1, Vzz's sign and axis say little."]}, "run_times": {"this_property": ["r²SCAN single point with electric field gradients (12 atoms, 720 k-points): 2.3 min on 4 vCPUs (Intel Xeon).", "r²SCAN single point with electric field gradients on a coarser k-mesh as a check (12 atoms, 320 k-points): 59 s on 4 vCPUs (Intel Xeon).", "r²SCAN single point (12 atoms, 320 k-points): 17 s on 16 vCPUs (AMD EPYC).", "Together these used 18 vCPU-minutes."]}}